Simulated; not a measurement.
{"formula": "Ba3Y4O9", "space_group": "R32", "property": "Bader charges", "method": {"name": "r²SCAN, with Bader's analysis of the density", "program": "our DFT code", "known_error": "In our tests on over 100 crystals, our DFT code's and VASP's mean charges of an element differed by 0.01 e in the median, and by about 0.3 e at most, in perchlorates, where our DFT code's match a calculation with all the electrons."}, "notes": ["A Bader charge is not an oxidation state: in a salt it's usually smaller, and in an alloy it also counts how the atoms share the space.", "Our own script averages the atoms' charges, and gives any maximum of the density on a bond between two like atoms of a non-metal or metalloid to those atoms.", "The remaining notes are on the crystal's structure and ground state.", "The gap in r²SCAN is typically 20 to 30% too narrow, by our tests."], "values": {"mean_charges_e": {"Ba": 1.53, "Y": 2.16, "O": -1.47}, "mean_basin_volumes_Å3": {"Ba": 25.6, "Y": 12.8, "O": 16.1}}, "structure": {"cell": {"a": 6.096, "c": 25.438}, "sites": [["Ba", "3a", 0, 0, 0], ["Ba", "6c", 0, 0, 0.4169], ["Y", "6c", 0, 0, 0.1565], ["Y", "6c", 0, 0, 0.2819], ["O", "9d", 0.4357, 0, 0], ["O", "18f", 0.0138, 0.5694, 0.4437]], "relaxed_in": "r²SCAN", "starting_structure": "a calculated one from the Materials Project"}, "ground_state": {"method": "r²SCAN", "program": "our DFT code", "energy_above_hull_meV_per_atom": 24, "magnetic_order": "none"}, "notes_on_the_results": {"notes": ["The remaining notes are on the crystal's structure and ground state.", "The crystal's relaxation began in space group R3 with 16 atoms in the primitive cell, and ended within 0.03 Å of the higher symmetry of space group R32."]}, "run_times": {"this_property": ["Our DFT code, r²SCAN single point with Bader charges (16 atoms, 196 k-points): 6 s on 16 vCPUs (AMD EPYC)."]}}